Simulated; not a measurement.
{"formula": "HfTiO4", "space_group": "P-1", "property": "point defect", "of": {"defect": "N on O's site", "site": ["O", "2i", 0.218, 0.0831, 0.8826]}, "method": {"name": "r²SCAN supercell at one k-point, searched from several starting structures in PBEsol, relaxed in VASP, given its energies by single points in our DFT code, corrected for its size, and set against HSE06's band edges, with VASP's changes of energy in a larger supercell of 192 atoms", "program": "VASP 6.6.1 for the supercells' structures, with our DFT code for their energies, our DFT code for the band edges and the permittivity, and pydefect 0.10.1 for the correction", "known_error": "Twenty-four acceptors' levels were 0.26 eV from measured ones on average, and mostly too deep; formation energies were 0.5 eV off for Schottky and Frenkel pairs, nearly all in halides, and a like calculation of neutral oxygen vacancies was 0.8 eV off; those tests had no larger supercell, with which 21 acceptors' error fell from 0.22 to 0.16 eV. All those tests but the oxygen vacancies' had VASP's energies for the supercells, and not our DFT code's. The cells weren't relaxed again in our DFT code, which would usually change the energies only slightly. A capture's relaxation and emission peak are more sensitive to that."}, "notes": ["The remaining notes are on the crystal's structure and ground state.", "In a wide-gap oxide of Ti, V, Nb, Ta, Mo or W, the gap in r²SCAN is typically 0 to 15% below the measured edge of absorption, by our tests."], "caution": "Some of these results are doubtful; see the notes after them.", "structure": {"cell": {"a": 4.88, "b": 5.021, "c": 5.354, "alpha": 94.65, "beta": 92.22, "gamma": 94.22}, "sites": [["Hf", "2i", 0.0248, 0.2801, 0.2184], ["Ti", "2i", 0.473, 0.2427, 0.6911], ["O", "2i", 0.218, 0.0831, 0.8826], ["O", "2i", 0.2474, 0.5915, 0.0779], ["O", "2i", 0.2557, 0.524, 0.5628], ["O", "2i", 0.291, 0.0434, 0.3849]], "relaxed_in": "r²SCAN", "starting_structure": "an ordered model of a disordered alloy, made by putting other elements into a structure from the Materials Project or the Crystallography Open Database and relaxing it with the learned potential PET-OMat"}, "values": {"host_band_gap_eV": 4.92, "stable_charges": [3, 1, 0, -1], "further_charges_may_be_stable": true, "transition_levels": [{"charges": "+3/+1", "above_valence_band_eV": 1.7, "below_conduction_band_eV": 3.21}, {"charges": "+1/0", "above_valence_band_eV": 1.75, "below_conduction_band_eV": 3.16}, {"charges": "0/-1", "above_valence_band_eV": 2.14, "below_conduction_band_eV": 2.77}], "formation_energy_with_fermi_level_at_valence_band_top_eV": {"+3": -2.47, "+2": -0.75, "+1": 0.93, "0": 2.68, "-1": 4.83}, "formation_energy_with_fermi_level_in_mid_gap_eV": 2.37, "growth_for_these_energies": {"favours_the_defect": "most", "chemical_potentials_from_elements_at_0_K_eV": {"N": -1.03, "O": -3.56}, "in_equilibrium_with": ["the phases into which the crystal would decompose, in its place", "N₂ gas at 1000 K and 1 bar", "solid TiO₂ from the Materials Project", "solid TiN from the Materials Project"]}, "unpaired_electrons": {"+3": null, "+1": 0, "0": 1, "-1": 0}, "capture_of_a_carrier": {"charge_before": 0, "captures": "electron", "zero_phonon_line_eV": 2.77, "relaxation_energy_eV": null, "mean_phonon_energy_meV": null, "huang_rhys_factor": null, "classical_barrier_to_nonradiative_capture_eV": null, "emission_peak_if_radiative_eV": null, "emission_width_at_300_K_eV": null}}, "ground_state": {"method": "r²SCAN", "program": "our DFT code", "energy_above_hull_meV_per_atom": 16, "magnetic_order": "none"}, "notes_on_the_results": {"notes": ["Charges from +3 to −1 were calculated, in a supercell of 96 atoms whose images lie 10.7 Å apart. There, at one mean-value k-point, away from Γ, VASP relaxed 116 defect structures with PBEsol, and then, with r²SCAN, the best at each charge that the defect held. A relaxation stops, often at its first step in the second functional, once it is predicted to gain under 4 meV more in the first or 8 meV in the second, and that gain is counted. One that runs out of steps may have up to 50 meV left. The size correction (after Kumagai and Oba) uses a static permittivity of 18 to 30 by axis. Each of three sites of O had its own search through the charges. The numbers here are for the site O1, on which the defect costs least in r²SCAN, to within 0.05 eV, at a charge of 0. Of the four sites that O has, only three were calculated.", "Aligned by the mean electrostatic potential, HSE06's valence-band top lies 0.67 eV below r²SCAN's, and its conduction-band bottom 0.63 eV above r²SCAN's, whose gap is 3.61 eV with the supercell's settings. These values leave out spin–orbit coupling, which hardly changes the ground state's gap. Unless it is said below, a deep level stays put while those edges move, so its depth changes by that edge's shift.", "The formation energies and levels are from single points in our DFT code with r²SCAN, at the same k-point, on the structures that VASP relaxed: the perfect cell's and the defect's at charges of +3, +2, +1, 0 and −1. The elements' energies are our DFT code's too, as the chemical potentials are. The structures, the spins, the orbitals that decide which states count, the changes in the larger supercell and the relaxation that follows a capture are VASP's. So are r²SCAN's own gap and band edges above, and the energy by which the perfect crystal traps a carrier, which therefore compares only roughly with the energies here. Any other structure's energy is VASP's, plus the two codes' difference at the nearest of those charges.", "With r²SCAN, VASP also relaxed the states that are stable or nearly so in a larger supercell, of 192 atoms whose images lie 13.5 Å apart, and corrected them likewise. That changed their energies by +0.09 eV at +3, −0.01 eV at +2, −0.03 eV at +1, −0.01 eV at 0 and +0.01 eV at −1. The results include those changes, while the structures, the relaxation that follows a capture and any other state's energy are the first cell's. Counting from the valence-band top, the first cell alone gave (+3/0) at 1.75 eV; (0/−1) at 2.13 eV.", "The level (+3/+1) takes more than one electron at once, but there the charge +2 lies 0.03 eV higher, so near that a negative U isn't shown.", "At a charge of −1, it has 1 Ti at 1.79 Å and 2 Hf at 2.08 to 2.15 Å, where O had 1 Ti at 1.82 Å and 2 Hf at 2.12 to 2.25 Å. At a charge of 0, with one unpaired electron and 71% of the atoms' spin on one N, it has 1 Ti at 1.91 Å and 2 Hf at 2.15 to 2.24 Å, where O had 1 Ti at 1.82 Å and 2 Hf at 2.12 to 2.25 Å. At a charge of +1, it has 1 O at 1.46 Å, 1 Ti at 1.96 Å and 2 Hf at 2.21 to 2.30 Å, where O had 1 Ti at 1.82 Å and 2 Hf at 2.12 to 2.25 Å, and lies 0.4 Å off the site, and one O atom has moved 1.0 Å towards the defect's site. At a charge of +3, with two unpaired electrons and 82% of the atoms' spin on one N and one O, it has 1 O at 1.25 Å, where O had 1 Ti at 1.82 Å and 2 Hf at 2.12 to 2.25 Å (of which 2 Hf are now 2.43 to 2.58 Å away and 1 Ti is now 2.25 Å away), and lies 0.5 Å off the site, and one O atom has moved 1.2 Å towards the defect's site.", "These energies put the crystal 16 meV per atom above its competing phases of other formulas, which is within the functional's error, so it is taken as level with them, which narrows the chemical potentials' range or fixes them.", "At a charge of 0 the defect can capture an electron from the conduction-band bottom, which frees 2.77 eV. The energy that the atoms then give to phonons is too sensitive to the small forces that were left on the initial structure, so it isn't given, and nor is what follows from it. Any error in HSE06's gap passes into these energies. The electron is taken from its band's edge, though by this method it first traps itself in this crystal, by 0.62 eV, which would lower the zero-phonon line by as much.", "The spin isn't settled, since in the first supercell, with no unpaired electrons the charge of +3 lies only about 0.08 eV higher than with two.", "The levels on the other sites are only for information, and are from r²SCAN's energies in the first supercell, counted from HSE06's valence-band top. On O3 it costs 0.31 eV less in mid-gap, and has (+3/+2) at 1.83 eV; (+2/−1) at 1.84 eV. On O4 it costs 0.20 eV less in mid-gap, and has (+3/+1) at 1.72 eV; (+1/−1) at 1.93 eV.", "N₂ and O₂ are taken as no richer than at 1000 K and 1 bar, and all else is at 0 K. With the Fermi level less than 0.82 eV above the valence-band top, or less than 0.09 eV below the conduction-band bottom, its energy is below zero, so it would form until it had pushed the Fermi level back.", "No charge more positive than +3 was calculated, though it may reach one, so a level may be missing, and the formation energy too high. Each charge's spin was chosen at a k-point that splits degenerate levels, and in PBEsol unless another came close there, so a higher one may be the true one. Only the nearest neighbours are listed, so longer bonds may be left out. An element's sites are numbered in the order in which the structure lists them. In such a compound of Ti, HSE06's gap may be too wide as well as too narrow, and the levels' depths err with it. The edges' error also passes into the formation energies of charged states, and of those with a shallow or localised carrier."]}, "run_times": {"this_property": ["Our DFT code, r²SCAN single point, 7 runs: from 9 s (12 atoms, 80 k-points) to 4.2 min (96 atoms, 1 k-point, spin-polarised, charged cell) on 4 vCPUs (Intel Xeon), summing to 16 min.", "Our DFT code, HSE06 single point with band energies (12 atoms, 48 k-points, bands at 8 k-points): 93 s on 16 vCPUs (AMD EPYC).", "Our DFT code, r²SCAN single point with band energies (12 atoms, 160 k-points, bands at 4 k-points): 17 s on 4 vCPUs (Intel Xeon 6975P-C).", "Our DFT code, r²SCAN DFPT Γ-point phonons, permittivity and Born charges with their ground state (12 atoms, 80 k-points, further k-points of its own for the field's response): 1.7 min on 4 vCPUs (Intel Xeon Platinum 8488C).", "pydefect, finite-size charge corrections, 132 runs: 2 to 5 s each on 4 vCPUs, summing to 5.2 min.", "Its runs, timed or not, include those on the perfect crystal, and any on an element, but not those behind its hull of competing phases."]}}